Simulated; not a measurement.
{"formula": "NiPtCuIn", "space_group": "F-43m", "property": "relaxed structure and formation energy", "method": {"name": "r²SCAN", "program": "our DFT code", "known_error": "On alloys and other crystals with few anions or none in our tests, it missed measured formation enthalpies by 0.05 eV per atom and volumes by 1.5% on average. Its competing phases and elements may have used any of our builds. Put on one zero, their energies agreed within 0.13 meV per atom in nine of ten, but about one magnetic run in fifty ended in another state."}, "notes": ["A learned potential took the relaxation's first steps, and DFT finished it. No distortion of lower symmetry was looked for, except any that an order of spins or orbitals brings, so the crystal may be unstable against one.", "The values with spin–orbit coupling rest on a further run, with no atom moved. All the others leave it out. In our tests on six compounds, our DFT code and VASP differed by 0.01 eV per atom on average in the coupling's effect on the formation energy.", "The hull is built from a list of measured and predicted phases of these elements, in the same method. Most of those were relaxed by a learned potential and then loosely by DFT, which in a few left the potential's cell as it was.", "In our tests the cohesive energies of 22 transition metals missed by 0.4 eV per atom on average, and a compound carries its elements' errors in proportion.", "The states at the Fermi level are averaged over about 0.1 eV.", "Our list of phases has no other structure of this formula, so none was compared."], "caution": "Some of these results are doubtful; see the notes after them.", "structure": {"cell": {"a": 6.129}, "sites": [["Ni", "4a", 0, 0, 0], ["Pt", "4b", 0.5, 0.5, 0.5], ["Cu", "4c", 0.25, 0.25, 0.25], ["In", "4d", 0.75, 0.75, 0.75]], "relaxed_in": "r²SCAN", "before_relaxation": {"source": "a calculated one from the Open Quantum Materials Database", "space_group": "F-43m", "cell": {"a": 6.186}, "sites": [["Ni", "4a", 0, 0, 0], ["Pt", "4b", 0.5, 0.5, 0.5], ["Cu", "4c", 0.25, 0.25, 0.25], ["In", "4d", 0.75, 0.75, 0.75]]}}, "values": {"formation_energy_eV_per_atom": -0.204, "energy_above_hull_meV_per_atom": 110, "cohesive_energy_eV_per_atom": 4.36, "band_gap_eV": 0.0, "states_at_fermi_level_per_eV_per_atom": 0.52, "unenhanced_sommerfeld_coefficient_mJ_per_K2_per_mol_of_atoms": 1.24, "density_g_per_cm3": 12.47, "volume_Å3_per_atom": 14.39, "magnetic_order": "none", "formation_energy_with_spin_orbit_eV_per_atom": -0.19, "band_gap_with_spin_orbit_eV": 0.0, "states_at_fermi_level_with_spin_orbit_per_eV_per_atom": 0.54, "dimensions_of_bonding": 3, "is_polar": false, "nearest_neighbours_Å": {"Ni–Cu": 2.65, "Pt–Cu": 2.65, "Pt–In": 2.65}, "neighbours": {"Ni": "4 Cu at 2.65 Å, 4 In at 2.65 Å and 6 Pt at 3.06 Å", "Pt": "4 Cu at 2.65 Å, 4 In at 2.65 Å and 6 Ni at 3.06 Å", "Cu": "4 Ni at 2.65 Å, 4 Pt at 2.65 Å and 6 In at 3.06 Å", "In": "4 Pt at 2.65 Å, 4 Ni at 2.65 Å and 6 Cu at 3.06 Å"}, "lowest_mixture_of_other_formulas": [{"formula": "PtIn", "space_group": "P6_3/mmc", "share_of_atoms": 0.357, "formation_energy_eV_per_atom": -0.626, "structure_is_from": "OQMD"}, {"formula": "PtCu7", "space_group": "Fm-3m", "share_of_atoms": 0.286, "formation_energy_eV_per_atom": -0.088, "structure_is_from": "Alexandria"}, {"formula": "Ni", "share_of_atoms": 0.25}, {"formula": "PtIn2", "space_group": "Fm-3m", "share_of_atoms": 0.107, "formation_energy_eV_per_atom": -0.608, "structure_is_from": "the Materials Project"}], "energy_above_that_mixture_meV_per_atom": 110}, "notes_on_the_results": {"notes": ["In a separate calculation of its elastic constants at 0 K, a strain lowered the structure's energy, so it came out mechanically unstable. These values are for it undistorted.", "The formation energy is relative to ferromagnetic fcc Ni, fcc Pt, fcc Cu and tetragonal In.", "Weak moments appear on a coarse mesh of k-points, but not on the finest."]}, "run_times": {"relaxation_and_ground_state": ["The learned potential PET-OMat, first guess at the structure, which DFT may not use (4 atoms): 8 s on 4 vCPUs (AMD EPYC).", "Our DFT code, r²SCAN single point, 6 runs: from 5 s (4 atoms, 6×6×6 k-mesh, spin-polarised) to 28 s (8 atoms, 256 k-points, spin-polarised, light settings) on 4 vCPUs, summing to 83 s.", "Our DFT code, r²SCAN relaxation, 3 runs (4 atoms): from 11 s to 23 s (both of those: 9×9×9 k-mesh, spin-polarised, 5 steps) on 4 vCPUs, summing to 48 s.", "Our DFT code, r²SCAN relaxation, 2 runs (4 atoms, 15×15×15 k-mesh, spin-polarised, 4 steps): 9 s each on 16 vCPUs (AMD EPYC).", "Our DFT code, r²SCAN single point with band energies (4 atoms, 9×9×9 k-mesh, bands at 132 k-points): 13 s on 4 vCPUs (AMD EPYC).", "Our DFT code, r²SCAN single point with density of states (4 atoms, 13×13×13 k-mesh): 13 s on 4 vCPUs (AMD EPYC).", "Our DFT code, r²SCAN+SOC single point with density of states (4 atoms, 13×13×13 k-mesh): 10 s on 16 vCPUs (AMD EPYC).", "Together these used 18 vCPU-minutes."]}}